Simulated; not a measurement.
{"formula": "Rb3Ag2NpBr9", "space_group": "P-3m1", "property": "relaxed structure and formation energy", "method": {"name": "r²SCAN+U (U = 1 eV on Np)", "program": "dft", "known_error": "On 18 oxides and halides of Np and Pu in our tests, each left out of the fit of its elements' energies, it missed measured formation enthalpies by 0.04 eV per atom on average, but, partly against estimated enthalpies, it put some halides 0.05 to 0.27 too low."}, "notes": ["A learned potential took the relaxation's first steps, and DFT finished it. No distortion of lower symmetry was looked for, except any that an order of spins or orbitals brings, so the crystal may be unstable against one.", "The values with spin–orbit coupling rest on a further run, with no atom moved and the spins started along c. All the others leave it out.", "The hull is built from a list of measured and predicted phases of these elements, in the same method. Most of those were relaxed by a learned potential and then loosely by DFT, which in a few left the potential's cell as it was.", "The energies of the metals with a U, and of O₂, F₂ and Cl₂, each have a shift that is fitted to measured formation enthalpies.", "In our tests on halides, partly against estimated enthalpies, the method favoured trivalent Np too much, by up to 0.25 eV per atom, which bears on the energy above the hull.", "A label such as Rb1 counts that element's sites, in the structure's order.", "The formation energy is relative to bcc Rb, fcc Ag, Np's fitted energy and solid Br₂.", "Our list of phases has no other structure of this formula, so none was compared.", "The moments on neptunium are the spins alone, without the orbital moment, which opposes the spin and is usually as large or larger. The real moments on neptunium, and their order, may be quite different, or they may vanish.", "Neptunium has no stable isotope, so this crystal is radioactive.", "Its gap is called direct or indirect in the zone of the magnetic cell, which is twice as large as the crystal's primitive cell and folds its bands.", "The formation energy isn't corrected for spin–orbit coupling.", "In our tests on NpO₂ and PuO₂, the gap in r²SCAN+U was 0.9 to 1.4 eV too narrow (against the measured gaps in McCleskey et al., J. Appl. Phys. 113, 013515, 2013).", "r²SCAN+U can choose the wrong magnetic order, or give one to a crystal that really has none."], "caution": "Some of these results are doubtful; see the notes after them.", "values": {"formation_energy_eV_per_atom": -1.472, "energy_above_hull_meV_per_atom": 38, "band_gap_eV": 0.64, "gap_is_direct": false, "least_direct_gap_eV": 0.67, "density_g_per_cm3": 4.45, "volume_Å3_per_atom": 35.52, "magnetic_order": "antiferromagnetic", "kind_of_order_is_decided_in_this_method": true, "net_moment_μB_per_formula_unit": 0.0, "band_gap_with_spin_orbit_eV": 0.55, "dimensions_of_bonding": 3, "is_polar": false, "nearest_neighbours_Å": {"Ag–Br": 2.72, "Np–Br": 2.77, "Rb–Br": 3.5}, "neighbours": {"Rb1": "12 Br (6 at 3.95 and 6 at 4.01 Å) [RbBr₁₂ cuboctahedron]", "Rb2": "9 Br (3 at 3.50 and 6 at 4.01 Å) [3 more Br at 4.52 Å]", "Ag": "6 Br (3 at 2.72 and 3 at 2.94 Å) [AgBr₆ octahedron, angles 86 to 93°]", "Np": "6 Br at 2.77 Å [NpBr₆ octahedron]", "Br1": "2 Ag at 2.72 Å (180° apart) and 4 Rb (2 at 3.50 and 2 at 3.95 Å)", "Br2": "1 Np at 2.77 Å, 1 Ag at 2.94 Å and 3 Rb at 4.01 Å"}, "lowest_mixture_of_other_formulas": [{"formula": "Rb2NpBr6", "space_group": "P4/mnc", "share_of_atoms": 0.6, "formation_energy_eV_per_atom": -1.866, "structure_is_by_analogy": true}, {"formula": "AgBr", "space_group": "Fm-3m", "share_of_atoms": 0.2, "formation_energy_eV_per_atom": -0.456, "structure_is_from": "the Materials Project"}, {"formula": "Rb2AgBr3", "space_group": "Pnma", "share_of_atoms": 0.2, "formation_energy_eV_per_atom": -1.496, "structure_is_from": "the Materials Project"}], "energy_above_that_mixture_meV_per_atom": 38}, "structure": {"cell": {"a": 7.907, "c": 9.84}, "sites": [["Rb", "1a", 0, 0, 0], ["Rb", "2d", "1/3", "2/3", 0.2693], ["Ag", "2d", "1/3", "2/3", 0.849], ["Np", "1b", 0, 0, 0.5], ["Br", "3e", 0.5, 0, 0], ["Br", "6i", 0.1649, 0.8351, 0.6638]], "relaxed_in": "r²SCAN+U (U = 1 eV on Np)", "before_relaxation": {"source": "a calculated one from the Alexandria database", "space_group": "P-3m1", "cell": {"a": 7.995, "c": 9.926}, "sites": [["Rb", "1a", 0, 0, 0], ["Rb", "2d", "1/3", "2/3", 0.2688], ["Ag", "2d", "1/3", "2/3", 0.8497], ["Np", "1b", 0, 0, 0.5], ["Br", "3e", 0.5, 0, 0], ["Br", "6i", 0.1637, 0.8363, 0.6629]]}}, "notes_on_the_results": {"notes": ["Through its 6 Br, Ag shares corners with 3 Ag (Ag–Br–Ag 180°) and 3 Np. Through its 6 Br, Np shares corners with 6 Ag. That count leaves out Rb.", "Occupations of the f shells' natural orbitals, out of 1 for each spin, with U = 1 eV on Np: Np, majority 1.00 × 3, 0.19 × 2, 0.18, 0.00 and minority 0.09 × 3, 0.02 × 3, 0.00. These 5f orbitals are found without spin–orbit coupling, which would mix them, so the real states are combinations of them.", "The electrons with a U may settle in several states, and this is the lowest that a search found in this cell.", "Spin–orbit coupling changes the gap by at most a third, and on average narrows the direct gaps by under a third of the least one, so the bands are taken not to be inverted by it. Its band edges weren't searched for again with spin–orbit coupling, so its gap with that may be too wide."]}, "run_times": {"relaxation_and_ground_state": ["The learned potential PET-OMat, first guess at the structure, which DFT may not use (15 atoms): 10 s on 4 vCPUs (AMD EPYC).", "r²SCAN+U single point, 4 runs (15 atoms, spin-polarised): from 38 s (36 k-points, light settings) to 2.0 min (4×4×4 k-mesh, light settings) on 4 vCPUs (Intel Xeon), summing to 4.9 min.", "r²SCAN+U single point, 6 runs (spin-polarised): from 24 s (30 atoms, 9 k-points, light settings) to 61 s (15 atoms, 144 k-points) on 16 vCPUs (Intel Xeon), summing to 4.2 min.", "r²SCAN+U search for the lowest filling of the orbitals, 2 runs (spin-polarised, light settings): 36 s (30 atoms, 4 k-points) and 3.0 min (15 atoms, 9 k-points) on 4 vCPUs (Intel Xeon).", "r²SCAN+U relaxation, 4 runs (spin-polarised): from 46 s (15 atoms, 100 k-points, 2 steps) to 3.9 min (15 atoms, 144 k-points, 2 steps) on 16 vCPUs (Intel Xeon), summing to 9.7 min.", "r²SCAN+U single point with band energies, 3 runs (30 atoms, spin-polarised): from 68 s (16 k-points, bands at 9 k-points) to 7.8 min (72 k-points, bands at 75 k-points) on 16 vCPUs (Intel Xeon), summing to 13 min.", "r²SCAN+U+SOC single point with band energies (30 atoms, 16 k-points, bands at 9 k-points): 14 min on 16 vCPUs (Intel Xeon).", "Together these used 11 vCPU-hours."]}}